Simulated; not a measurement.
{"series": "Loss of Cl from SiCl3Z as a radical, in the gas", "what_changes": "the ligand Z, which stays", "about": "These values are gathered from the members' own records, and the series may have further members that aren't given here. A pair of members is compared in the methods that have both. The methods disagree on it if two put it in opposite orders, each by more than any stated margin, and it's otherwise too close to tell if one is within that margin. Signs are counted likewise. A percentage is null where the mean size is within the margin. Agreement between methods doesn't show that they're right.", "quantities": [{"quantity": "the reaction's enthalpy at 298 K, in kJ/mol", "methods_and_checks": ["Single points, in Gaussian bases, on PBE0-D3(BJ) structures, with shared vibrational and spin–orbit terms. CCSD(T) is in a triple-zeta basis, with MP2's correction to quadruple zeta. A member may never have been made. The check that follows covers only the members that are marked as within it. On 36 measured main-group bond enthalpies (nearly all to H, halogens or alkyls, and none of them to Ga or In), ωB97M-V is off by a mean of 10 kJ/mol (3.1%), and passes the marks that were set beforehand."], "members": [{"member": "SiCpCl3 (Z = Cp)", "note": "It's within the check.", "ωB97M-V": 472.5, "PBE0-D3(BJ)": 452.1, "r²SCAN-D4": 450.6, "ωB97M(2)": 467.1, "CCSD(T)": 461.0}, {"member": "SiHCl3 (Z = H)", "note": "It's within the check.", "ωB97M-V": 467.1, "PBE0-D3(BJ)": 449.8, "r²SCAN-D4": 448.8, "ωB97M(2)": 463.4, "CCSD(T)": 457.2}, {"member": "SiMeCl3 (Z = Me)", "note": "It's within the check.", "ωB97M-V": 475.6, "PBE0-D3(BJ)": 456.6, "r²SCAN-D4": 455.7, "ωB97M(2)": 470.9, "CCSD(T)": 464.1}, {"member": "SiEtCl3 (Z = Et)", "note": "It's within the check.", "ωB97M-V": 475.5, "PBE0-D3(BJ)": 456.4, "r²SCAN-D4": 455.5, "ωB97M(2)": 470.7, "CCSD(T)": 463.8}, {"member": "Si(nPr)Cl3 (Z = nPr, propyl)", "note": "It's within the check.", "ωB97M-V": 475.5, "PBE0-D3(BJ)": 456.1, "r²SCAN-D4": 455.2, "ωB97M(2)": 470.6, "CCSD(T)": 463.6}, {"member": "Si(CF3)Cl3 (Z = CF3, trifluoromethyl)", "note": "It's within the check.", "ωB97M-V": 468.2, "PBE0-D3(BJ)": 449.7, "r²SCAN-D4": 449.3, "ωB97M(2)": 464.6, "CCSD(T)": 458.7}, {"member": "Si(SiH3)Cl3 (Z = SiH3, silyl)", "note": "It's within the check.", "ωB97M-V": 453.7, "PBE0-D3(BJ)": 438.0, "r²SCAN-D4": 437.3, "ωB97M(2)": 451.0, "CCSD(T)": 444.4}, {"member": "Si(SiCl3)Cl3 (Z = SiCl3, trichlorosilyl)", "note": "It's within the check.", "ωB97M-V": 452.7, "PBE0-D3(BJ)": 436.8, "r²SCAN-D4": 436.2, "ωB97M(2)": 450.2, "CCSD(T)": 444.2}, {"member": "SiFCl3 (Z = F)", "note": "It's within the check.", "ωB97M-V": 475.1, "PBE0-D3(BJ)": 456.5, "r²SCAN-D4": 455.9, "ωB97M(2)": 470.2, "CCSD(T)": 465.7}, {"member": "SiCl4 (Z = Cl)", "note": "It's within the check.", "ωB97M-V": 462.3, "PBE0-D3(BJ)": 443.7, "r²SCAN-D4": 441.7, "ωB97M(2)": 458.3, "CCSD(T)": 452.2}, {"member": "SiCl3Br (Z = Br)", "note": "It's within the check.", "ωB97M-V": 456.1, "PBE0-D3(BJ)": 437.6, "r²SCAN-D4": 435.5, "ωB97M(2)": 452.5, "CCSD(T)": 446.6}, {"member": "SiCl3I (Z = I)", "note": "It's within the check.", "ωB97M-V": 448.1, "PBE0-D3(BJ)": 430.1, "r²SCAN-D4": 427.6, "ωB97M(2)": 445.0, "CCSD(T)": 438.4}, {"member": "SiCl3(NH2) (Z = NH2, amido)", "note": "It's within the check.", "ωB97M-V": 471.0, "PBE0-D3(BJ)": 451.9, "r²SCAN-D4": 449.5, "ωB97M(2)": 466.4, "CCSD(T)": 460.1}, {"member": "SiCl3(NMe2) (Z = NMe2, dimethylamido)", "note": "It's within the check.", "ωB97M-V": 468.8, "PBE0-D3(BJ)": 449.3, "r²SCAN-D4": 446.2, "ωB97M(2)": 464.5, "CCSD(T)": 458.1}, {"member": "SiCl3(NEtMe) (Z = NEtMe, ethylmethylamido)", "note": "It's within the check.", "ωB97M-V": 468.7, "PBE0-D3(BJ)": 449.2, "r²SCAN-D4": 446.1, "ωB97M(2)": 464.0, "CCSD(T)": 457.6}, {"member": "SiCl3(NEt2) (Z = NEt2, diethylamido)", "note": "It's within the check.", "ωB97M-V": 470.5, "PBE0-D3(BJ)": 450.3, "r²SCAN-D4": 447.5, "ωB97M(2)": 465.3, "CCSD(T)": 458.6}, {"member": "SiCl3(OH) (Z = OH, hydroxo)", "note": "It's within the check.", "ωB97M-V": 474.7, "PBE0-D3(BJ)": 456.0, "r²SCAN-D4": 454.3, "ωB97M(2)": 469.8, "CCSD(T)": 464.6}, {"member": "SiCl3(OMe) (Z = OMe, methoxo)", "note": "It's within the check.", "ωB97M-V": 477.2, "PBE0-D3(BJ)": 457.9, "r²SCAN-D4": 456.3, "ωB97M(2)": 472.4, "CCSD(T)": 466.9}, {"member": "SiCl3(OiPr) (Z = OiPr, isopropoxo)", "note": "It's within the check.", "ωB97M-V": 477.8, "PBE0-D3(BJ)": 457.9, "r²SCAN-D4": 456.4, "ωB97M(2)": 472.9, "CCSD(T)": 467.5}, {"member": "SiCl3(OtBu) (Z = OtBu, tert-butoxo)", "note": "It's within the check.", "ωB97M-V": 476.3, "PBE0-D3(BJ)": 455.8, "r²SCAN-D4": 454.2, "ωB97M(2)": 470.4, "CCSD(T)": 465.0}, {"member": "SiCl3(OSiH3) (Z = OSiH3, siloxo)", "note": "It's within the check.", "ωB97M-V": 476.7, "PBE0-D3(BJ)": 457.5, "r²SCAN-D4": 455.8, "ωB97M(2)": 471.5, "CCSD(T)": 466.1}, {"member": "SiCl3(acac) (Z = acac, acetylacetonato)", "note": "It's within the check.", "ωB97M-V": 286.5, "PBE0-D3(BJ)": 276.6, "r²SCAN-D4": 275.7, "ωB97M(2)": 284.7, "CCSD(T)": 267.5}, {"member": "SiCl3(Me-amd) (Z = Me-amd, N,N'-dimethylacetamidinato)", "note": "It's within the check.", "ωB97M-V": 458.8, "PBE0-D3(BJ)": 439.8, "r²SCAN-D4": 435.5, "ωB97M(2)": 454.5, "CCSD(T)": 448.0}], "agreement": {"margin": 4.0, "all methods": {"on_each_member's_sign": {"agree": 23, "disagree": 0}, "on_each_pair's_order": {"agree": 177, "disagree": 0, "too_close_to_tell": 76}}, "PBE0-D3(BJ) against ωB97M-V": {"on_each_member's_sign": {"agree": 23, "disagree": 0}, "on_each_pair's_order": {"agree": 181, "disagree": 0, "too_close_to_tell": 72}, "mean_difference": -18.4, "mean_absolute_difference_as_percent_of_the_mean_size": 4.0, "mean_absolute_difference_in_changes_between_members_as_percent_of_their_mean_size": 7.9}, "r²SCAN-D4 against ωB97M-V": {"on_each_member's_sign": {"agree": 23, "disagree": 0}, "on_each_pair's_order": {"agree": 182, "disagree": 0, "too_close_to_tell": 71}, "mean_difference": -20.1, "mean_absolute_difference_as_percent_of_the_mean_size": 4.4, "mean_absolute_difference_in_changes_between_members_as_percent_of_their_mean_size": 11.0}, "ωB97M(2) against ωB97M-V": {"on_each_member's_sign": {"agree": 23, "disagree": 0}, "on_each_pair's_order": {"agree": 181, "disagree": 0, "too_close_to_tell": 72}, "mean_difference": -4.28, "mean_absolute_difference_as_percent_of_the_mean_size": 0.9, "mean_absolute_difference_in_changes_between_members_as_percent_of_their_mean_size": 4.5}, "CCSD(T) against ωB97M-V": {"on_each_member's_sign": {"agree": 23, "disagree": 0}, "on_each_pair's_order": {"agree": 179, "disagree": 0, "too_close_to_tell": 74}, "mean_difference": -10.8, "mean_absolute_difference_as_percent_of_the_mean_size": 2.4, "mean_absolute_difference_in_changes_between_members_as_percent_of_their_mean_size": 7.0}}}, {"quantity": "the length of the bond that breaks, in Å", "methods_and_checks": ["Relaxed in PBE0-D3(BJ), in the DFT code. On 33 measured gas-phase bond lengths, PBE0-D3(BJ) is off by a mean of 0.009 Å (0.5%), and passes the marks that were set beforehand."], "members": [{"member": "SiCpCl3 (Z = Cp)", "PBE0-D3(BJ)": 2.041}, {"member": "SiHCl3 (Z = H)", "PBE0-D3(BJ)": 2.03}, {"member": "SiMeCl3 (Z = Me)", "PBE0-D3(BJ)": 2.04}, {"member": "SiEtCl3 (Z = Et)", "PBE0-D3(BJ)": 2.042}, {"member": "Si(nPr)Cl3 (Z = nPr, propyl)", "PBE0-D3(BJ)": 2.042}, {"member": "Si(CF3)Cl3 (Z = CF3, trifluoromethyl)", "PBE0-D3(BJ)": 2.018}, {"member": "Si(SiH3)Cl3 (Z = SiH3, silyl)", "PBE0-D3(BJ)": 2.044}, {"member": "Si(SiCl3)Cl3 (Z = SiCl3, trichlorosilyl)", "PBE0-D3(BJ)": 2.032}, {"member": "SiFCl3 (Z = F)", "PBE0-D3(BJ)": 2.015}, {"member": "SiCl4 (Z = Cl)", "PBE0-D3(BJ)": 2.022}, {"member": "SiCl3Br (Z = Br)", "PBE0-D3(BJ)": 2.024}, {"member": "SiCl3I (Z = I)", "PBE0-D3(BJ)": 2.028}, {"member": "SiCl3(NH2) (Z = NH2, amido)", "PBE0-D3(BJ)": 2.043}, {"member": "SiCl3(NMe2) (Z = NMe2, dimethylamido)", "PBE0-D3(BJ)": 2.049}, {"member": "SiCl3(NEtMe) (Z = NEtMe, ethylmethylamido)", "PBE0-D3(BJ)": 2.049}, {"member": "SiCl3(NEt2) (Z = NEt2, diethylamido)", "PBE0-D3(BJ)": 2.049}, {"member": "SiCl3(OH) (Z = OH, hydroxo)", "PBE0-D3(BJ)": 2.031}, {"member": "SiCl3(OMe) (Z = OMe, methoxo)", "PBE0-D3(BJ)": 2.033}, {"member": "SiCl3(OiPr) (Z = OiPr, isopropoxo)", "PBE0-D3(BJ)": 2.036}, {"member": "SiCl3(OtBu) (Z = OtBu, tert-butoxo)", "PBE0-D3(BJ)": 2.039}, {"member": "SiCl3(OSiH3) (Z = OSiH3, siloxo)", "PBE0-D3(BJ)": 2.029}, {"member": "SiCl3(acac) (Z = acac, acetylacetonato)", "PBE0-D3(BJ)": 2.116}, {"member": "SiCl3(Me-amd) (Z = Me-amd, N,N'-dimethylacetamidinato)", "PBE0-D3(BJ)": 2.117}]}]}